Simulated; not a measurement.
{"material": "amorphous Ga₀.₈Mg₀.₂O₁.₄ on Si", "family": "amorphous insulators on silicon, germanium and other cubic channels", "design": {"channel": "Si", "host": "Ga", "guest": "Mg", "share": 0.2, "nitrogen": 0}, "what": "one periodic stack of amorphous Ga₀.₈Mg₀.₂O₁.₄ and Si(001), with two interfaces", "formula": "Ga44Mg11O93Si88", "method": "A stack is periodic, with two abrupt interfaces on Si(001), and has no native oxide, interlayer, hydrogen or fixed charge. The insulator has just enough extra anions to take the electrons of the faces' cut bonds. The insulator was melted and quenched between the faces by the learned potential PET-MAD, with every mass set to 25 u, under restraints that keep the channel whole, its back bonds free of anions, the anions apart and the film unpolarised. Then r²SCAN relaxed it for up to about eight steps at one k-point, with the channel's inner planes held, and lined up the two sides by the potentials at their atoms. The insulator's edges are medians over 6 cells of the glass alone, which PET-MAD quenched and r²SCAN relaxed. They are from PBE0 with 1/ε∞ of exact exchange, in one snapshot of PET-MAD's zero-point and 300 K vibrations. The channel's edges are HSE06's at r²SCAN's lattice, with the valence edge raised as spin–orbit coupling raises r²SCAN's. The code is our DFT code, but for the channel's lattice and spin–orbit shift and the glass's ε∞, which are VASP's.", "check_against_measurements": {"summary": "This method failed its check, against internal photoemission from one group on 12 channels and photoemission from seven groups on silicon. Between channels, a change in the insulator's conduction edge over the channel's valence edge was 0.68 eV off (root mean square), where 0.5 was allowed and predicting no change gives 0.70. A change of insulator was 0.69 eV off for electrons, against 0.64, and 0.87 for holes, against 0.92. Without silica, both were about twice as far off as predicting no change. Against internal photoemission, the conduction edges of insulators other than silica lay 0.5 eV too low on silicon, on average, and 0.5 eV too high on germanium. Barriers for holes were 0.7 eV too high on average, and Al₂O₃'s and HfO₂'s on silicon 0.9 to 2.3 eV too high. Nine of the alloy channels weren't compared, SiGe among them. The channel's gap, which the barrier for electrons subtracts, is unchecked, as are the density, the permittivity and the bonds.", "properties": {}}, "caveats": ["The potential feels no long-range field, and it sets where the ions near the interface end up, and so the interface's dipole. Melting eight pairs again in r²SCAN moved their mean barriers by up to 0.7 eV, and the standard errors leave that out.", "A stack has a gap if r²SCAN gives it over 0.3 eV at its one k-point. The others are averaged in, and the mean is unsound if they are the majority.", "By our own rule, a cell is partly crystallised if its cations' strongest Bragg peak is over half a perfect crystal's. Glassy ones have 0.15 to 0.4 of it, and some lie between.", "The hybrid's gaps of these glasses can miss those of real films by about 2 eV either way. Silica's is 9.9 eV against a measured 8.9 (Afanas'ev and Stesmans, 2000)."], "this_stack": {"electron_barrier_ev": null, "hole_barrier_ev": null, "r2scan_gap_at_one_k_point_ev": 0.038}, "mean_of_all_stacks": {"electron_barrier_ev": null, "hole_barrier_ev": null, "percent_with_a_gap": 10.0}, "partly_crystallised": false, "strongest_bragg_peak_of_the_cations": 0.239, "mean_atom_of_the_channel_faces": {"bonds_to_insulator_anions": 2.0, "bonds_to_insulator_cations": 0.0, "bonds_along_the_face": 0.0, "share_with_under_four_bonds": 0.0}, "largest_force_left_ev_angstrom": 0.308, "quench_ps": 14.7, "structure_from_learned_potential": {"lattice_angstrom": [[10.88, 0.0, 0.0], [0.0, 10.88, 0.0], [0.0, 0.0, 31.46]], "sites_fractional": [["Si", 0.9852, 0.9855, 0.4329], ["Si", 0.2893, 0.26, 0.4404], ["Si", 0.0162, 0.5171, 0.4384], ["Si", 0.2279, 0.722, 0.4379], ["Si", 0.5161, 0.0216, 0.4335], ["Si", 0.729, 0.2234, 0.4303], ["Si", 0.4739, 0.486, 0.4281], ["Si", 0.7805, 0.7757, 0.4339], ["Si", 0.1272, 0.3669, 0.3972], ["Si", 0.3769, 0.1253, 0.3893], ["Si", 0.1269, 0.8703, 0.3922], ["Si", 0.3616, 0.6234, 0.3874], ["Si", 0.6258, 0.3763, 0.3896], ["Si", 0.876, 0.1218, 0.3883], ["Si", 0.624, 0.8716, 0.3922], ["Si", 0.8809, 0.626, 0.3912], ["Si", 0.0027, 0.2518, 0.3483], ["Si", 0.2489, 0.9979, 0.3477], ["Si", 0.0024, 0.7508, 0.3464], ["Si", 0.2417, 0.4921, 0.3467], ["Si", 0.5012, 0.2506, 0.3457], ["Si", 0.7464, 0.9973, 0.3463], ["Si", 0.4974, 0.7486, 0.3475], ["Si", 0.7528, 0.5022, 0.3473], ["Si", 0.125, 0.125, 0.3026], ["Si", 0.375, 0.375, 0.3026], ["Si", 0.125, 0.625, 0.3026], ["Si", 0.375, 0.875, 0.3026], ["Si", 0.625, 0.125, 0.3026], ["Si", 0.875, 0.375, 0.3026], ["Si", 0.625, 0.625, 0.3026], ["Si", 0.875, 0.875, 0.3026], ["Si", 0.0, 0.0, 0.2594], ["Si", 0.25, 0.25, 0.2594], ["Si", 0.0, 0.5, 0.2594], ["Si", 0.25, 0.75, 0.2594], ["Si", 0.5, 0.0, 0.2594], ["Si", 0.75, 0.25, 0.2594], ["Si", 0.5, 0.5, 0.2594], ["Si", 0.75, 0.75, 0.2594], ["Si", 0.125, 0.375, 0.2161], ["Si", 0.375, 0.125, 0.2161], ["Si", 0.125, 0.875, 0.2161], ["Si", 0.375, 0.625, 0.2161], ["Si", 0.625, 0.375, 0.2161], ["Si", 0.875, 0.125, 0.2161], ["Si", 0.625, 0.875, 0.2161], ["Si", 0.875, 0.625, 0.2161], ["Si", 0.0, 0.25, 0.1729], ["Si", 0.25, 0.0, 0.1729], ["Si", 0.0, 0.75, 0.1729], ["Si", 0.25, 0.5, 0.1729], ["Si", 0.5, 0.25, 0.1729], ["Si", 0.75, 0.0, 0.1729], ["Si", 0.5, 0.75, 0.1729], ["Si", 0.75, 0.5, 0.1729], ["Si", 0.125, 0.125, 0.1297], ["Si", 0.375, 0.375, 0.1297], ["Si", 0.125, 0.625, 0.1297], ["Si", 0.375, 0.875, 0.1297], ["Si", 0.625, 0.125, 0.1297], ["Si", 0.875, 0.375, 0.1297], ["Si", 0.625, 0.625, 0.1297], ["Si", 0.875, 0.875, 0.1297], ["Si", 0.0002, 0.0005, 0.084], ["Si", 0.2499, 0.2495, 0.0855], ["Si", 0.9976, 0.5018, 0.0882], ["Si", 0.2511, 0.7506, 0.0852], ["Si", 0.5, 0.0002, 0.0863], ["Si", 0.751, 0.2499, 0.0843], ["Si", 0.5013, 0.4999, 0.0841], ["Si", 0.7502, 0.7489, 0.0847], ["Si", 0.1192, 0.3777, 0.0452], ["Si", 0.3793, 0.1281, 0.0418], ["Si", 0.1292, 0.8784, 0.0403], ["Si", 0.3752, 0.6249, 0.0406], ["Si", 0.6311, 0.3805, 0.0393], ["Si", 0.8745, 0.1217, 0.0389], ["Si", 0.6206, 0.8729, 0.0421], ["Si", 0.8791, 0.6217, 0.0423], ["Si", 0.9791, 0.2775, 0.9992], ["Si", 0.2755, 0.9872, 0.9969], ["Si", 0.0275, 0.7244, 0.0002], ["Si", 0.228, 0.5121, 0.0006], ["Si", 0.5281, 0.2295, 0.9985], ["Si", 0.7259, 0.0098, 0.9964], ["Si", 0.4774, 0.7717, 0.9961], ["Si", 0.7754, 0.4887, 0.9933], ["O", 0.7835, 0.2923, 0.5588], ["O", 0.1955, 0.0811, 0.862], ["O", 0.694, 0.4868, 0.5291], ["O", 0.1523, 0.7553, 0.7887], ["O", 0.5272, 0.2103, 0.7149], ["O", 0.6443, 0.002, 0.5619], ["O", 0.3843, 0.3756, 0.4448], ["Ga", 0.7062, 0.1488, 0.5314], ["O", 0.892, 0.1521, 0.6417], ["O", 0.9693, 0.7744, 0.9567], ["Ga", 0.0205, 0.8121, 0.5773], ["O", 0.0087, 0.6332, 0.8591], ["O", 0.837, 0.9003, 0.6245], ["O", 0.1996, 0.4556, 0.5816], ["Ga", 0.8051, 0.9587, 0.8956], ["Ga", 0.9032, 0.2767, 0.6006], ["Ga", 0.3503, 0.4936, 0.6142], ["O", 0.2478, 0.3275, 0.8836], ["Ga", 0.7651, 0.4908, 0.6503], ["Mg", 0.0977, 0.8316, 0.6692], ["Mg", 0.751, 0.0365, 0.797], ["O", 0.3645, 0.9513, 0.6384], ["O", 0.0416, 0.2403, 0.954], ["O", 0.7707, 0.2542, 0.4802], ["Ga", 0.2663, 0.86, 0.7556], ["Ga", 0.5784, 0.5251, 0.8464], ["O", 0.0451, 0.6004, 0.723], ["Ga", 0.7896, 0.9161, 0.5652], ["Ga", 0.2048, 0.601, 0.7076], ["Ga", 0.9986, 0.7583, 0.9007], ["O", 0.7243, 0.2747, 0.8867], ["O", 0.2851, 0.2001, 0.4879], ["O", 0.3826, 0.2699, 0.794], ["O", 0.5615, 0.7222, 0.7269], ["O", 0.7026, 0.2333, 0.7901], ["O", 0.5818, 0.6903, 0.862], ["O", 0.2004, 0.5022, 0.6602], ["O", 0.7407, 0.5595, 0.9511], ["Ga", 0.2414, 0.9572, 0.8984], ["Ga", 0.5358, 0.6598, 0.5946], ["O", 0.5424, 0.1066, 0.6423], ["O", 0.2451, 0.0498, 0.9497], ["Ga", 0.5354, 0.8948, 0.7621], ["O", 0.9248, 0.446, 0.6173], ["O", 0.4764, 0.27, 0.9523], ["O", 0.549, 0.2255, 0.5388], ["O", 0.9893, 0.8684, 0.7194], ["Mg", 0.2188, 0.2568, 0.9395], ["O", 0.408, 0.7898, 0.7918], ["O", 0.951, 0.4618, 0.4815], ["Ga", 0.0765, 0.5297, 0.6184], ["O", 0.1397, 0.2221, 0.8039], ["O", 0.8673, 0.3692, 0.9808], ["Mg", 0.4203, 0.8439, 0.512], ["O", 0.628, 0.119, 0.4437], ["O", 0.1763, 0.4848, 0.8097], ["Ga", 0.0112, 0.7363, 0.7562], ["O", 0.6939, 0.8709, 0.7778], ["O", 0.0292, 0.2257, 0.5601], ["O", 0.7339, 0.7205, 0.478], ["O", 0.858, 0.6816, 0.7737], ["O", 0.57, 0.8203, 0.6245], ["O", 0.8303, 0.7883, 0.8839], ["Ga", 0.5356, 0.2091, 0.7736], ["O", 0.794, 0.4032, 0.6989], ["O", 0.4031, 0.9121, 0.875], ["O", 0.6864, 0.0049, 0.8575], ["O", 0.3894, 0.9702, 0.558], ["O", 0.5313, 0.7285, 0.9521], ["Mg", 0.833, 0.2624, 0.7354], ["O", 0.8524, 0.0525, 0.536], ["Ga", 0.7382, 0.7616, 0.7342], ["Ga", 0.2473, 0.0039, 0.5965], ["Ga", 0.5159, 0.9722, 0.6016], ["O", 0.5391, 0.73, 0.5409], ["O", 0.2945, 0.7761, 0.4782], ["Ga", 0.9902, 0.0194, 0.7478], ["O", 0.4628, 0.0001, 0.4816], ["O", 0.3961, 0.3565, 0.6487], ["O", 0.3381, 0.5552, 0.7382], ["Ga", 0.4257, 0.7529, 0.8565], ["Mg", 0.8809, 0.5244, 0.7341], ["O", 0.52, 0.0452, 0.7938], ["Ga", 0.0305, 0.1134, 0.8439], ["Ga", 0.6234, 0.6271, 0.5051], ["O", 0.1099, 0.9485, 0.5593], ["O", 0.2157, 0.3492, 0.7352], ["O", 0.2439, 0.7698, 0.7023], ["O", 0.2817, 0.156, 0.6945], ["Mg", 0.6799, 0.7026, 0.9218], ["O", 0.6309, 0.124, 0.9871], ["O", 0.128, 0.2739, 0.6389], ["O", 0.2882, 0.1644, 0.5748], ["O", 0.6547, 0.3614, 0.6263], ["Mg", 0.3313, 0.4768, 0.9014], ["Ga", 0.0193, 0.0733, 0.5289], ["Ga", 0.4187, 0.0645, 0.6835], ["O", 0.2687, 0.4356, 0.9591], ["O", 0.1202, 0.6205, 0.4517], ["Ga", 0.4649, 0.6395, 0.7628], ["Ga", 0.547, 0.2746, 0.6597], ["Ga", 0.4, 0.1267, 0.524], ["O", 0.7073, 0.884, 0.6915], ["O", 0.8238, 0.0794, 0.726], ["Ga", 0.7878, 0.3333, 0.832], ["O", 0.7416, 0.4983, 0.8356], ["O", 0.9356, 0.0357, 0.8027], ["Ga", 0.8039, 0.0129, 0.672], ["Ga", 0.5598, 0.2841, 0.9012], ["O", 0.1463, 0.8262, 0.886], ["O", 0.4805, 0.492, 0.575], ["O", 0.7984, 0.6559, 0.6895], ["O", 0.0466, 0.0566, 0.473], ["Ga", 0.0584, 0.1331, 0.6612], ["Ga", 0.198, 0.1752, 0.7483], ["Mg", 0.8962, 0.2413, 0.9121], ["O", 0.3109, 0.6327, 0.8653], ["O", 0.9104, 0.3857, 0.7773], ["O", 0.459, 0.1713, 0.8704], ["O", 0.8801, 0.8838, 0.4466], ["Ga", 0.6039, 0.3782, 0.5667], ["O", 0.6952, 0.6176, 0.617], ["O", 0.7543, 0.946, 0.9511], ["O", 0.4807, 0.5081, 0.7979], ["O", 0.0726, 0.7062, 0.6193], ["O", 0.5192, 0.5648, 0.4673], ["O", 0.1201, 0.9895, 0.6408], ["O", 0.953, 0.2895, 0.8525], ["O", 0.3713, 0.8763, 0.9857], ["Ga", 0.522, 0.0238, 0.8545], ["O", 0.1305, 0.6206, 0.9864], ["Ga", 0.2987, 0.2156, 0.8458], ["Ga", 0.1635, 0.6471, 0.8362], ["Ga", 0.7306, 0.7675, 0.6465], ["Mg", 0.8356, 0.6566, 0.836], ["Mg", 0.4201, 0.7927, 0.6695], ["Ga", 0.8222, 0.3957, 0.5083], ["Ga", 0.0504, 0.3686, 0.8093], ["Ga", 0.3155, 0.4262, 0.778], ["O", 0.5009, 0.4359, 0.8861], ["O", 0.1796, 0.0034, 0.7609], ["O", 0.9336, 0.0673, 0.8917], ["O", 0.0413, 0.1639, 0.719], ["O", 0.8812, 0.7845, 0.55], ["O", 0.4197, 0.9302, 0.7211], ["Ga", 0.2513, 0.3261, 0.6782], ["O", 0.3976, 0.6488, 0.6308], ["Ga", 0.1774, 0.2862, 0.5805]]}, "structure_after_r2scan": {"lattice_angstrom": [[10.88, 0.0, 0.0], [0.0, 10.88, 0.0], [0.0, 0.0, 31.46]], "sites_fractional": [["Si", 0.985, 0.9902, 0.4321], ["Si", 0.2897, 0.2654, 0.4393], ["Si", 0.0164, 0.5228, 0.437], ["Si", 0.228, 0.7264, 0.4368], ["Si", 0.5169, 0.0265, 0.4324], ["Si", 0.7283, 0.2277, 0.4287], ["Si", 0.4736, 0.4905, 0.4274], ["Si", 0.7824, 0.7796, 0.4343], ["Si", 0.1266, 0.3693, 0.3975], ["Si", 0.3762, 0.1286, 0.3889], ["Si", 0.127, 0.8742, 0.392], ["Si", 0.3611, 0.6264, 0.3867], ["Si", 0.6258, 0.381, 0.3892], ["Si", 0.8755, 0.1251, 0.3876], ["Si", 0.6236, 0.8725, 0.3928], ["Si", 0.8804, 0.63, 0.3908], ["Si", 0.004, 0.2533, 0.3479], ["Si", 0.2498, 0.9993, 0.3473], ["Si", 0.0036, 0.7527, 0.3463], ["Si", 0.242, 0.4929, 0.3467], ["Si", 0.5022, 0.2523, 0.3456], ["Si", 0.7462, 0.9975, 0.3465], ["Si", 0.4984, 0.7496, 0.3473], ["Si", 0.7541, 0.5043, 0.3469], ["Si", 0.125, 0.125, 0.3026], ["Si", 0.375, 0.375, 0.3026], ["Si", 0.125, 0.625, 0.3026], ["Si", 0.375, 0.875, 0.3026], ["Si", 0.625, 0.125, 0.3026], ["Si", 0.875, 0.375, 0.3026], ["Si", 0.625, 0.625, 0.3026], ["Si", 0.875, 0.875, 0.3026], ["Si", 0.0, 0.0, 0.2594], ["Si", 0.25, 0.25, 0.2594], ["Si", 0.0, 0.5, 0.2594], ["Si", 0.25, 0.75, 0.2594], ["Si", 0.5, 0.0, 0.2594], ["Si", 0.75, 0.25, 0.2594], ["Si", 0.5, 0.5, 0.2594], ["Si", 0.75, 0.75, 0.2594], ["Si", 0.125, 0.375, 0.2161], ["Si", 0.375, 0.125, 0.2161], ["Si", 0.125, 0.875, 0.2161], ["Si", 0.375, 0.625, 0.2161], ["Si", 0.625, 0.375, 0.2161], ["Si", 0.875, 0.125, 0.2161], ["Si", 0.625, 0.875, 0.2161], ["Si", 0.875, 0.625, 0.2161], ["Si", 0.0, 0.25, 0.1729], ["Si", 0.25, 0.0, 0.1729], ["Si", 0.0, 0.75, 0.1729], ["Si", 0.25, 0.5, 0.1729], ["Si", 0.5, 0.25, 0.1729], ["Si", 0.75, 0.0, 0.1729], ["Si", 0.5, 0.75, 0.1729], ["Si", 0.75, 0.5, 0.1729], ["Si", 0.125, 0.125, 0.1297], ["Si", 0.375, 0.375, 0.1297], ["Si", 0.125, 0.625, 0.1297], ["Si", 0.375, 0.875, 0.1297], ["Si", 0.625, 0.125, 0.1297], ["Si", 0.875, 0.375, 0.1297], ["Si", 0.625, 0.625, 0.1297], ["Si", 0.875, 0.875, 0.1297], ["Si", 0.0014, 0.999, 0.0841], ["Si", 0.2501, 0.2491, 0.0858], ["Si", 1.0, 0.4994, 0.0891], ["Si", 0.2518, 0.7501, 0.0843], ["Si", 0.5003, 0.9998, 0.0877], ["Si", 0.7509, 0.2498, 0.0846], ["Si", 0.5011, 0.5, 0.0837], ["Si", 0.7507, 0.7483, 0.0857], ["Si", 0.122, 0.3783, 0.0452], ["Si", 0.3776, 0.1234, 0.0431], ["Si", 0.1262, 0.8756, 0.0387], ["Si", 0.3792, 0.6275, 0.039], ["Si", 0.629, 0.3768, 0.0391], ["Si", 0.8766, 0.1233, 0.0397], ["Si", 0.6217, 0.8748, 0.044], ["Si", 0.877, 0.6164, 0.0445], ["Si", 0.9826, 0.2763, 0.9999], ["Si", 0.2787, 0.9821, 0.9975], ["Si", 0.0198, 0.7177, 0.0013], ["Si", 0.2273, 0.5167, 0.0012], ["Si", 0.5244, 0.223, 0.0002], ["Si", 0.726, 0.0131, 0.9995], ["Si", 0.4867, 0.7763, 0.9957], ["Si", 0.7771, 0.4825, 0.9954], ["O", 0.7951, 0.3051, 0.5559], ["O", 0.1817, 0.0841, 0.8638], ["O", 0.6862, 0.4924, 0.5267], ["O", 0.1431, 0.7569, 0.7905], ["O", 0.5459, 0.2182, 0.7195], ["O", 0.6538, 0.0154, 0.5596], ["O", 0.3861, 0.3797, 0.4451], ["Ga", 0.7148, 0.1628, 0.5298], ["O", 0.8974, 0.1689, 0.6389], ["O", 0.9425, 0.7504, 0.9577], ["Ga", 0.0441, 0.8283, 0.5758], ["O", 0.997, 0.6389, 0.859], ["O", 0.8212, 0.9225, 0.6249], ["O", 0.2051, 0.4683, 0.5845], ["Ga", 0.7998, 0.9668, 0.8987], ["Ga", 0.9085, 0.2908, 0.5986], ["Ga", 0.3545, 0.5063, 0.6199], ["O", 0.2417, 0.3298, 0.8848], ["Ga", 0.7613, 0.5062, 0.6467], ["Mg", 0.0977, 0.8448, 0.6708], ["Mg", 0.7336, 0.0411, 0.8048], ["O", 0.3864, 0.9889, 0.6379], ["O", 0.0455, 0.2407, 0.9543], ["O", 0.77, 0.2624, 0.4784], ["Ga", 0.2599, 0.86, 0.7598], ["Ga", 0.5666, 0.5276, 0.8481], ["O", 0.0439, 0.6207, 0.7196], ["Ga", 0.8036, 0.9346, 0.5655], ["Ga", 0.2074, 0.6156, 0.7083], ["Ga", 0.9925, 0.7588, 0.902], ["O", 0.7121, 0.278, 0.8934], ["O", 0.2849, 0.2049, 0.4871], ["O", 0.3659, 0.2638, 0.7949], ["O", 0.5702, 0.7127, 0.7346], ["O", 0.6888, 0.2411, 0.7961], ["O", 0.5619, 0.6951, 0.8461], ["O", 0.2079, 0.5126, 0.6622], ["O", 0.7471, 0.5598, 0.954], ["Ga", 0.2313, 0.9635, 0.9009], ["Ga", 0.5336, 0.6737, 0.5937], ["O", 0.5998, 0.1031, 0.6489], ["O", 0.2455, 0.0523, 0.9516], ["Ga", 0.5356, 0.8942, 0.7647], ["O", 0.9294, 0.4563, 0.622], ["O", 0.4609, 0.2631, 0.9551], ["O", 0.5532, 0.2358, 0.5372], ["O", 0.9924, 0.8825, 0.7222], ["Mg", 0.2257, 0.2611, 0.9427], ["O", 0.4001, 0.7946, 0.7907], ["O", 0.9489, 0.4719, 0.4803], ["Ga", 0.0829, 0.5434, 0.6207], ["O", 0.121, 0.2214, 0.8033], ["O", 0.8689, 0.3645, 0.9803], ["Mg", 0.4166, 0.8536, 0.5113], ["O", 0.6288, 0.1233, 0.4429], ["O", 0.1594, 0.4812, 0.8084], ["Ga", 0.0046, 0.7468, 0.7568], ["O", 0.697, 0.8803, 0.7793], ["O", 0.0412, 0.2392, 0.5602], ["O", 0.7389, 0.7241, 0.4791], ["O", 0.8537, 0.6829, 0.7733], ["O", 0.5711, 0.8325, 0.6241], ["O", 0.8281, 0.7993, 0.8854], ["Ga", 0.5226, 0.2109, 0.7785], ["O", 0.7277, 0.4039, 0.6961], ["O", 0.3899, 0.9141, 0.8758], ["O", 0.6736, 0.0099, 0.8638], ["O", 0.3984, 0.9814, 0.5579], ["O", 0.5612, 0.7442, 0.9537], ["Mg", 0.782, 0.279, 0.7391], ["O", 0.8644, 0.0691, 0.5359], ["Ga", 0.7359, 0.7634, 0.7363], ["Ga", 0.261, 0.0241, 0.5966], ["Ga", 0.5308, 0.9858, 0.6007], ["O", 0.5342, 0.7383, 0.5396], ["O", 0.2921, 0.7821, 0.4776], ["Ga", 0.9478, 0.036, 0.7429], ["O", 0.463, 0.0071, 0.4807], ["O", 0.4173, 0.3759, 0.6568], ["O", 0.3284, 0.5666, 0.7434], ["Ga", 0.4098, 0.7579, 0.8545], ["Mg", 0.8817, 0.5341, 0.7295], ["O", 0.5229, 0.0458, 0.7973], ["Ga", 0.0206, 0.1164, 0.8415], ["Ga", 0.6196, 0.6361, 0.5037], ["O", 0.1278, 0.9666, 0.5566], ["O", 0.2121, 0.3466, 0.7358], ["O", 0.2473, 0.7859, 0.7039], ["O", 0.3076, 0.1612, 0.6989], ["Mg", 0.7395, 0.7367, 0.9456], ["O", 0.6289, 0.1215, 0.9847], ["O", 0.149, 0.2736, 0.6407], ["O", 0.3018, 0.1823, 0.574], ["O", 0.6603, 0.3741, 0.6203], ["Mg", 0.3207, 0.4818, 0.9016], ["Ga", 0.0313, 0.0896, 0.5272], ["Ga", 0.4525, 0.0815, 0.687], ["O", 0.2677, 0.4411, 0.9593], ["O", 0.1211, 0.6244, 0.4505], ["Ga", 0.4654, 0.6355, 0.7687], ["Ga", 0.5844, 0.316, 0.6698], ["Ga", 0.405, 0.1361, 0.5224], ["O", 0.7189, 0.8795, 0.6935], ["O", 0.804, 0.1047, 0.7204], ["Ga", 0.7655, 0.3354, 0.8404], ["O", 0.7305, 0.5009, 0.8367], ["O", 0.9184, 0.0462, 0.8002], ["Ga", 0.7568, 0.0371, 0.6678], ["Ga", 0.5451, 0.2876, 0.9053], ["O", 0.1378, 0.8313, 0.8929], ["O", 0.4755, 0.5039, 0.5771], ["O", 0.7986, 0.6478, 0.6865], ["O", 0.0486, 0.0647, 0.4711], ["Ga", 0.0569, 0.1382, 0.6585], ["Ga", 0.2043, 0.1668, 0.7495], ["Mg", 0.897, 0.2525, 0.9142], ["O", 0.2974, 0.6347, 0.864], ["O", 0.9083, 0.3887, 0.7645], ["O", 0.4497, 0.1766, 0.8712], ["O", 0.8811, 0.8887, 0.447], ["Ga", 0.5948, 0.3891, 0.5646], ["O", 0.6957, 0.6347, 0.6134], ["O", 0.7632, 0.9392, 0.9555], ["O", 0.4699, 0.4915, 0.799], ["O", 0.0837, 0.7205, 0.6193], ["O", 0.5151, 0.5762, 0.4656], ["O", 0.13, 0.9959, 0.6384], ["O", 0.9337, 0.3032, 0.8499], ["O", 0.3752, 0.8744, 0.9831], ["Ga", 0.5097, 0.0259, 0.8582], ["O", 0.1271, 0.6216, 0.9852], ["Ga", 0.2848, 0.2156, 0.8472], ["Ga", 0.1498, 0.6379, 0.8348], ["Ga", 0.7331, 0.7783, 0.6457], ["Mg", 0.8185, 0.6652, 0.8378], ["Mg", 0.4202, 0.8167, 0.6681], ["Ga", 0.8194, 0.4063, 0.5062], ["Ga", 0.0302, 0.3665, 0.8032], ["Ga", 0.3043, 0.4263, 0.7788], ["O", 0.4929, 0.4416, 0.8894], ["O", 0.2252, 0.0134, 0.7724], ["O", 0.922, 0.08, 0.8896], ["O", 0.057, 0.1412, 0.7171], ["O", 0.8989, 0.8041, 0.5522], ["O", 0.4531, 0.9357, 0.7169], ["Ga", 0.2691, 0.323, 0.6811], ["O", 0.3999, 0.6661, 0.6323], ["Ga", 0.1869, 0.2998, 0.5818]]}, "definitions": "The barrier for holes is the channel's valence edge less the insulator's, and that for electrons is the insulator's conduction edge less the channel's. By our own rule, the glass's valence edge passes over one filled level for every 20 anions, which in oxides usually puts it 0.2 to 0.7 eV under the highest, and with nitrogen can put it further. Its conduction edge passes over up to as many empty levels that are spread over fewer than ten atoms.", "notes_on_the_results": {"why_null": "Most of this design's stacks have no gap, so charge can cross their interfaces and pin the line-up. The mean barriers are left null, as are those of each stack with no gap."}, "run_times": ["r²SCAN and HSE06 on the channel's crystal in our DFT code (8 atoms): 26 s on 16 vCPUs (Intel Xeon).", "melt, quench and vibrations of the glass with PET-MAD, 6 runs (120 atoms): 1,311 to 3,586 s each on 4 vCPUs (AMD EPYC, Intel Xeon).", "r²SCAN relaxation of the glass in our DFT code, 6 runs (120 atoms): 123 to 498 s each on 16 vCPUs (AMD EPYC, Intel Xeon).", "levels of the glass in our DFT code, once with HSE06 and twice with dielectric-dependent PBE0, 6 runs (120 atoms): 364 to 600 s each on 16 vCPUs (AMD EPYC).", "melt and quench of the insulator on the channel with PET-MAD, 10 runs (236 atoms): 533 to 1,902 s each on 16 vCPUs (AMD EPYC, Intel Xeon).", "r²SCAN relaxation of the stack in our DFT code, 10 runs (236 atoms): 126 to 363 s each on 16 vCPUs (AMD EPYC, Intel Xeon)."]}